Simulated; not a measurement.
{"formula": "K3AgNp2Se6", "space_group": "C2/m", "property": "orbital make-up of the electronic states", "method": {"name": "r²SCAN+rVV10, with Löwdin's projections of the states", "program": "our DFT code", "known_error": "In our tests on 61 crystals, our DFT code and VASP agreed within 0.05 eV on a centre and 1 point on a share nine times in ten, but another choice of orbitals often changes a share by 10 to 60% of itself, and typically moves a centre by 0.1 eV, or by 0.3 for an early metal's d and 0.7 for a metal's p."}, "notes": ["Our DFT code projects the states on free atoms' orbitals, made orthogonal by Löwdin's method, and our own script averages over energy, so counts and shares are approximate.", "A shell's centre is the mean energy of the middle 80% of its filled states, over all its element's atoms, and its marks are the means around their 10% and 90% points. Its count includes its share of the bonds, so a formally empty shell has one too.", "Energies are from the valence-band top, and states are counted down to −12 eV, or −17 for K 3p, Np 6d and Se 4p. A shell may have gaps between its marks, so its centre is a mean and needn't be a level. Weight in a distant band can pull a mark far out, and the centre too.", "In reality the 5f states of Np are much changed by spin–orbit coupling and by correlation, which are left out, so their figures are only a rough guide.", "The shares of the highest filled and the lowest empty state are means over any states that are degenerate with them. Those within 0.3 eV can differ, since a flatter band nearby can outweigh that state.", "The rest of the states lies in shells that aren't named, such as most elements' outer s, or in no orbital, as between the atoms. Most metals' empty p shells aren't projected on, so their neighbours' counts and shares take in part of that weight.", "The d shell of Np is wide enough to take in part of the neighbours' states, so its weight in the filled states can be too high.", "These states are calculated without spin–orbit coupling, which would split Se 4p.", "The remaining notes are on the crystal's structure and ground state.", "A partly filled 5f shell has several states in r²SCAN, and a calculation can end in one that is up to 0.1 eV per atom above the lowest, with another gap and another ranking of the magnetic orders.", "The ground state's moments on neptunium are the spins alone, without the orbital moments that spin–orbit coupling brings. The real moments on neptunium, and their order, may be quite different, or they may vanish.", "r²SCAN puts the filled 5f levels of neptunium too high and the empty ones too low, so the real gap may be much wider than r²SCAN's.", "r²SCAN+rVV10 can choose the wrong magnetic order, or give one to a crystal that really has none."], "structure": {"cell": {"a": 7.246, "b": 12.546, "c": 7.912, "beta": 107.57}, "sites": [["K", "2a", 0, 0, 0], ["K", "4g", 0, 0.3417, 0], ["Ag", "2d", 0, 0.5, 0.5], ["Np", "4h", 0, 0.1675, 0.5], ["Se", "4i", 0.2217, 0, 0.705], ["Se", "8j", 0.2443, 0.3255, 0.7099]], "relaxed_in": "r²SCAN+rVV10", "starting_structure": "a calculated one from the Alexandria database"}, "values": {"filled_shells": {"K 3p": {"electrons_per_atom": 6.0, "centre_eV": -13.55, "lower_mark_eV": -13.7, "upper_mark_eV": -13.3}, "Ag 4d": {"electrons_per_atom": 9.9, "centre_eV": -2.83, "lower_mark_eV": -3.4, "upper_mark_eV": -1.3}, "Np 6d": {"electrons_per_atom": 2.3, "centre_eV": null, "lower_mark_eV": null, "upper_mark_eV": -1.5}, "Np 5f": {"electrons_per_atom": 3.9, "centre_eV": -0.99, "lower_mark_eV": -1.9, "upper_mark_eV": -0.4}, "Se 4p": {"electrons_per_atom": 4.7, "centre_eV": -1.96, "lower_mark_eV": -3.3, "upper_mark_eV": -0.6}}, "shares_within_0.3_eV_of_the_valence_band_top_percent": {"Se 4p": 60, "Np 5f": 21, "Ag 4d": 14, "Np 6d": 3, "the rest": 3}, "shares_within_0.3_eV_of_the_conduction_band_bottom_percent": {"Np 5f": 83, "Se 4p": 10, "Np 6d": 3, "the rest": 3}, "shares_of_the_highest_filled_state_percent": {"Se 4p": 60, "Np 5f": 22, "Ag 4d": 13, "Np 6d": 2, "the rest": 2}, "shares_of_the_lowest_empty_state_percent": {"Np 5f": 86, "Se 4p": 6, "Np 6d": 4, "the rest": 3}}, "ground_state": {"method": "r²SCAN+rVV10", "program": "our DFT code", "energy_above_hull_meV_per_atom": 40, "magnetic_order": "antiferromagnetic"}, "notes_on_the_results": {"notes": ["Part of Np 6d lies far down, among the s bands, which pull its lower mark down to −12.0 eV, and can pull its centre too, which comes out at −3.72 eV, so neither is given as a value.", "The highest energy at which K 3p holds most of the states is −13.40 eV, and the next band begins 0.75 eV above that."]}, "run_times": {"this_property": ["Our DFT code, r²SCAN+rVV10 single point with density of states (24 atoms, 48 k-points, 320-point k-mesh for the density of states, spin-polarised): 14 min on 16 vCPUs (Intel Xeon)."]}}